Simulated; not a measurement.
{"formula": "PbBrF", "space_group": "P4/nmm", "property": "effective masses", "method": {"name": "r²SCAN without spin–orbit coupling or phonons, as the bare bands' conductivity masses, averaged over each edge's carriers at 300 K", "program": "The DFT code and BoltzTraP2 26.3.1", "known_error": "Without spin–orbit coupling, masses in compounds of Tl, Pb, Bi, Po or At can be far off, and in our tests on two lead chalcogenides were about four times the measured ones or more."}, "notes": ["A carrier's mass is the harmonic mean over directions.", "The distance to the next band is the least at one k-point, among the states within 0.1 eV of the edge.", "Spin–orbit coupling on its heavy atoms can change the masses markedly.", "The remaining notes are on the crystal's structure and ground state.", "Without spin–orbit coupling, the gap in r²SCAN of a halide of Tl or Pb is typically about 10% too narrow.", "With spin–orbit coupling a gap in r²SCAN is usually too narrow, so it needn't be nearer the real one than the gap without."], "structure": {"origin_choice": 2, "cell": {"a": 4.177, "c": 7.746}, "sites": [["Pb", "2c", 0.25, 0.25, 0.1886], ["Br", "2c", 0.25, 0.25, 0.6535], ["F", "2a", 0.75, 0.25, 0]], "relaxed_in": "r²SCAN", "starting_structure": "a measured one from the Crystallography Open Database"}, "values": {"electron_mass_mₑ": 0.42, "electron_masses_by_direction_mₑ": {"in the ab plane": 0.46, "along c": 0.36}, "electron_density_of_states_mass_mₑ": 0.42, "effective_density_of_conduction_states_at_300_K_per_cm3": 6.8e+18, "conduction_bottom_at": "Z", "distance_to_the_next_conduction_band_eV": 1.54, "hole_mass_mₑ": 1.1, "hole_masses_by_direction_mₑ": {"in the ab plane": 1.1, "along c": 1.1}, "hole_density_of_states_mass_mₑ": 1.1, "effective_density_of_valence_states_at_300_K_per_cm3": 2.9e+19, "valence_top_at": "Z", "distance_to_the_next_valence_band_eV": 0.52}, "ground_state": {"method": "r²SCAN", "program": "dft", "energy_above_hull_meV_per_atom": 0, "magnetic_order": "none"}, "run_times": {"this_property": ["r²SCAN single point with band energies, 4 runs (6 atoms, 64 k-points): from 7 s (bands at 63 k-points) to 12 s (bands at 256 k-points) on 4 vCPUs (AMD EPYC), summing to 39 s.", "r²SCAN single point with band energies, 2 runs (6 atoms, 64 k-points, bands at 320 k-points): 5 to 9 s each on 16 vCPUs.", "BoltzTraP2, band interpolation and Boltzmann transport (6 atoms, 3 bands, 552 irreducible k-points): 23 s on 4 vCPUs (AMD EPYC).", "Together these used 7.9 vCPU-minutes."]}}